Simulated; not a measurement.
{"formula": "Na2SO3", "space_group": "P-3", "property": "relaxed structure and ground state", "method": {"name": "r²SCAN0", "program": "dft", "in_general": "The crystal is relaxed with density functional theory in a plane-wave PAW code, using r²SCAN0, a hybrid of r²SCAN with a quarter of exact exchange, with spin. DFT starts from a learned potential's guess (PET-MAD or PET-OMat) where that lies near the starting structure, and from the starting structure too where the guess goes far. A few collinear magnetic orders are tried wherever a moment survives, and the relaxation keeps the starting symmetry unless such an order lowers it. All this is at 0 K, for perfectly ordered crystals, without zero-point energy, spin–orbit coupling, a Hubbard U or long-range dispersion forces. Here r²SCAN relaxes each crystal first and searches its magnetic orders. r²SCAN0 then relaxes it again on a coarser k-mesh, and its energy is corrected to the usual mesh by the change that r²SCAN shows between the two. In HSE06, where we tested it, that leaves an error of about 2 meV per atom in an insulator, and up to 20 in a metal. Where both functionals give a crystal no moments and a gap of over 0.15 eV, and r²SCAN shows that the coarser mesh displaces its structure, that is corrected in the same way."}, "structure": {"cell": {"a": 5.416, "c": 6.021}, "sites": [["Na", "1a", 0, 0, 0], ["Na", "1b", 0, 0, 0.5], ["Na", "2d", "1/3", "2/3", 0.1604], ["S", "2d", "1/3", "2/3", 0.6647], ["O", "6g", 0.1223, 0.3822, 0.7666]], "relaxed_in": "r²SCAN0", "starting_structure": "a calculated one from the Materials Project", "before_relaxation": {"space_group": "P-3", "cell": {"a": 5.523, "c": 6.199}, "sites": [["Na", "1a", 0, 0, 0], ["Na", "1b", 0, 0, 0.5], ["Na", "2d", "1/3", "2/3", 0.1659], ["S", "2d", "1/3", "2/3", 0.6649], ["O", "6g", 0.1208, 0.3823, 0.7652]]}}, "values": {"volume_Å3_per_atom": 12.75, "density_g_per_cm3": 2.74, "formation_energy_eV_per_atom": -1.827, "band_gap_eV": 7.56, "least_direct_gap_eV": 7.85, "magnetic_order": "none"}, "notes_on_the_results": {"notes": ["Relaxed Na₂SO₃: space group P-3, 12 atoms in the primitive cell, 12.75 Å³ per atom, 2.74 g/cm³", "Neighbours: Na1 has 6 O at 2.31 Å [NaO₆ octahedron, angles 87 to 93°]. Na2 has 6 O at 2.43 Å [NaO₆ octahedron, angles 81 to 99°]. Na3 has 6 O (3 at 2.39 and 3 at 2.75 Å) and 2 S at 2.98 and 3.04 Å [3 more O at 3.12 Å]. S has 3 O at 1.52 Å and 2 Na at 2.98 and 3.04 Å. O has 1 S at 1.52 Å and 4 Na (3 at 2.31 to 2.43 and 1 at 2.75 Å). The shortest Na–Na distance is 3.01 Å.", "Formation energy: −1.827 eV per atom, from bcc Na (space group Im-3m), orthorhombic S₈ (space group Fddd) and O₂ molecules.", "Magnetism: no moments.", "r²SCAN had relaxed the crystal to 12.97 Å³ per atom.", "Band gap (r²SCAN0): 7.56 eV, indirect, from A to a point near k = (0.33, 0.33, 0.13). The least direct gap is 7.85 eV, at a point near k = (0.29, 0.29, 0.17). On this structure r²SCAN's gap is 5.49 eV, and its least direct gap is 5.76 eV. Here k is in the reciprocal axes of the conventional cell."]}, "run_times": {"this_calculation": ["r²SCAN single point, 4 runs (12 atoms): from 3 s (18 k-points) to 15 s (294 k-points) on 4 vCPUs, summing to 37 s.", "r²SCAN relaxation (12 atoms, 72 k-points, 6 steps): 12 s on 4 vCPUs (Intel Xeon).", "r²SCAN0 relaxation (12 atoms, 18 k-points, 7 steps): 21 s on 16 vCPUs (Intel Xeon).", "r²SCAN single point with band energies, 3 runs (12 atoms, 72 k-points): from 6 s (bands at 15 k-points) to 8 s (bands at 89 k-points) on 4 vCPUs, summing to 21 s.", "r²SCAN0 single point with band energies (12 atoms, 36 k-points, bands at 3 k-points): 9 s on 16 vCPUs (AMD EPYC).", "Together these used 13 vCPU-minutes."]}}